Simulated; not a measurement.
{"formula": "YInO3", "space_group": "P6_3cm", "property": "piezoelectric response", "method": {"name": "r²SCAN, from the Berry phases and stresses of strained cells, the Born charges and the vibrations at Γ, at 0 K", "program": "dft", "known_error": "In our tests of r²SCAN on three crystals like wurtzite, d₃₃ was 2 to 20% from the measured one, and a soft crystal's coefficients, or those whose electrons' and atoms' parts largely cancel, can be much further off."}, "notes": ["The coefficients are the independent ones of one domain, in Voigt's notation, with x along a and y in the plane of a and b. e is for a held strain, and d for a free crystal.", "The remaining notes are on the crystal's structure and ground state.", "The gap in r²SCAN is typically 20 to 30% too narrow, by our tests."], "caution": "Some of these results are doubtful; see the notes after them.", "values": {"largest_longitudinal_e_C_per_m2": 0.04, "largest_longitudinal_d_pC_per_N": 0.0, "largest_shear_d_pC_per_N": 0.1, "size_of_hydrostatic_d_pC_per_N": 0.3, "largest_longitudinal_g_mV_m_per_N": 0.3, "largest_thickness_coupling_k2_percent": 0.0, "largest_shear_thickness_coupling_k2_percent": 0.0, "largest_clamped_film_e31f_C_per_m2": 0.04, "largest_harvesting_figure_GPa": 0.0, "e_C_per_m2": {"e15": 0.0, "e31": -0.05, "e33": -0.04}, "d_pC_per_N": {"d15": 0.1, "d31": -0.1, "d33": 0.0}, "elastic_constants_GPa": {"C11": 230, "C12": 121, "C13": 115, "C33": 271, "C44": 71.6}}, "structure": {"cell": {"a": 6.288, "c": 12.27}, "sites": [["Y", "2a", 0, 0, 0], ["Y", "4b", "1/3", "2/3", 0.0357], ["In", "6c", 0.3334, 0, 0.2703], ["O", "2a", 0, 0, 0.3023], ["O", "4b", "1/3", "2/3", 0.2422], ["O", "6c", 0.3059, 0, 0.0991], ["O", "6c", 0.3623, 0, 0.4397]], "relaxed_in": "r²SCAN", "starting_structure": "a measured one from the Crystallography Open Database"}, "ground_state": {"method": "r²SCAN", "program": "dft", "energy_above_hull_meV_per_atom": 4, "magnetic_order": "none"}, "notes_on_the_results": {"notes": ["The longitudinal e is largest in size along c, at −0.04 C/m². Of that, −0.05 comes from the electrons with the atoms held, and +0.01 from the atoms' shifts.", "A plate's most nearly longitudinal thickness vibration has a coupling k² of under 0.1%, however the plate is cut. A shear thickness vibration's k² is under 0.1% in any cut.", "In a film that its substrate holds in the plane, the transverse coefficient e₃₁,f, which is the charge on its faces for a stretch in the plane, is up to 0.04 C/m² in size, with the film's normal along c. The harvesting figure e₃₁,f²/ε is under 0.1 GPa.", "In size, the largest longitudinal d is 0.0 pC/N, along any direction 50° from c. The largest voltage coefficient g of a plate with electrodes on its faces, which is d over the free crystal's permittivity, both along its normal, is 0.3 mV m/N, along any direction 50° from c. The largest shear coefficient of any cut is 0.1 pC/N in size, with the field along any direction 44° from c, and the shear in a plane that contains the field. The hydrostatic coefficient, which is the polarisation that an equal pressure on all sides gives, is 0.3 pC/N in size. For a field along the polar axis, in whichever sense gives the larger result, the least of the three principal strain coefficients is 0.0 pC/N. That is no further from zero than its error of 0.8 pC/N, so its sign isn't settled.", "No total e here reaches 0.1 C/m², and two programs' values can differ by 0.02 C/m², so e and the figures that follow from it are rough.", "The remaining notes are on the crystal's structure and ground state.", "Learned potentials relaxed some other structures of this formula and put them higher, and DFT didn't calculate them, so one may still be lower."]}, "run_times": {"this_property": ["r²SCAN DFPT Γ-point phonons, permittivity and Born charges with their ground state (30 atoms, 75 k-points, 144-point k-mesh for the field's response in a reduced basis): 40 min on 16 vCPUs (AMD EPYC).", "r²SCAN single point with Berry-phase polarisation, 5 runs (30 atoms, 32 k-points): 1.8 to 2.7 min each on 4 vCPUs (Intel Xeon), summing to 11 min.", "Together these used 11 vCPU-hours."]}}